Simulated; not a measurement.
{"formula": "LiCoMnO4", "space_group": "Imma", "property": "band gap", "method": {"name": "HSE06, without phonons or spin–orbit coupling", "program": "dft", "known_error": "In our tests on 44 magnetic insulators of 3d metals, HSE06 missed the measured gap, mostly an edge of absorption, by 0.7 eV on average, and was usually too wide."}, "notes": ["Whether the gap is direct is judged in the zone of the magnetic cell, which is twice as large as the crystal's primitive cell and folds its bands.", "If this gap lies between the filled and the empty d levels of Co, HSE06 may overstate it, since in pyrite it sets such levels over 1 eV farther apart than GW does (Zhang and Jiang, 2021, Front. Chem. 9, 747972).", "Excitations within a partly filled d shell can absorb light far below this gap.", "The remaining notes are on the crystal's structure and ground state.", "r²SCAN+U can choose the wrong magnetic order, or give one to a crystal that really has none."], "caution": "The crystal's structure or ground state is in some doubt; see the notes after the results.", "structure": {"cell": {"a": 5.684, "b": 5.709, "c": 7.999}, "sites": [["Li", "4e", 0, 0.25, 0.6286], ["Co", "4c", 0.25, 0.25, 0.25], ["Mn", "4a", 0, 0, 0], ["O", "8h", 0, 0.0269, 0.236], ["O", "8i", 0.2231, 0.25, 0.0105]], "relaxed_in": "r²SCAN+U (U = 2.3 eV on Co and 1.7 eV on Mn)", "starting_structure": "a calculated one from the Open Quantum Materials Database"}, "values": {"band_gap_eV": 3.27, "gap_type": "indirect", "least_direct_gap_eV": 3.51, "sizes_of_the_largest_moments_within_atomic_spheres_μB": {"Mn": 2.67}}, "ground_state": {"method": "r²SCAN+U", "program": "dft", "energy_above_hull_meV_per_atom": 0, "band_gap_eV": 2.08, "magnetic_order": "antiferromagnetic"}, "notes_on_the_results": {"notes": ["The remaining notes are on the crystal's structure and ground state.", "The crystal's relaxation began in space group C2/c with 14 atoms in the primitive cell, and ended within 0.03 Å of the higher symmetry of space group Imma.", "Learned potentials relaxed some other structures of this formula and put them higher, and DFT didn't calculate them, so one may still be lower."]}, "run_times": {"this_property": ["HSE06 single point with band energies (28 atoms, 36 k-points, bands at 9 k-points, spin-polarised): 2.7 min on 16 vCPUs (Intel Xeon)."]}}